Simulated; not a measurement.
{"material": "amorphous B₅₂C₄₈ at 2.981 g/cm³", "family": "covalent amorphous films", "design": {"base": "B", "second": "C", "second_percent": 48, "third": null, "third_percent": 0, "fourth": null, "fourth_percent": 0, "packing": 103}, "nominal_atomic_percent": {"B": 52.0, "C": 48.0}, "method": "One cell of this glass, which learned potentials quenched from the melt and DFT then relaxed. One cell's values scatter about the glass's. Springs hindered gas molecules from forming while it was hot, and where there is Si they also hinder any O from bonding to C or H. The density is an input. So fast a quench leaves far more dangling bonds than a real film has, and the composition may really crystallise or unmix. VASP then calculated the cells in r²SCAN+rVV10 at one k-point, without spin. A cell counts as relaxed if no force is over 0.15 eV/Å. A learned potential proposes how the ions follow a strain or a field, and directions in which it slides are pinned. That can leave one cell's modulus a fifth too high. The moduli are Voigt's averages, an upper bound. Neighbours are counted within 0.4 Å of the sum of their covalent radii but not across four-membered rings, and their means are over the atoms other than hydrogen. The mean bond length averages each kind of bond's median, and leaves out bonds to hydrogen. The formation energy is from the elements' crystals and molecules, whose runs had their own cutoff and k-meshes, with no correction. The electrons' responses are plain r²SCAN's. The spectrum is of independent electrons on a finer mesh, with the empty bands raised by HSE06's shift. The index is at 633 nm, from ε∞ in a finite field, with that spectrum's dispersion. A defect's absorption can pull a cell's index below √ε∞.", "check_against_measurements": {"summary": "Against measurements on deposited films, at their measured densities, this method's mean error, and its root-mean-square error in a change, were: Young's modulus 15% high and 31% (9 cases, and 4 with no value); index 31% high and 76% (10 cases, and 7 with no value); dielectric constant κ 4% low and 23% (13 cases, and 1 with no value). Over amorphous materials of all sorts, they were 1% high and 2% for 50 bond lengths, and 1% high and 13% for 53 coordination numbers. The index did no better than predicting no change. No formation energy or thermal conductivity was compared.", "properties": {"Young's modulus": {"bar": "missed, with an error in a change of 31%, against a bar of 22% and 143% for predicting no change", "least_change_taken_as_resolved": "37%"}, "dielectric constant κ": {"bar": "missed, with an error in a change of 23%, against a bar of 15% and 40% for predicting no change", "least_change_taken_as_resolved": "27%"}, "mean bond length": {"bar": "missed, with an error in a change of 2.7% among films, against a bar of 2% and 22% for predicting no change", "least_change_taken_as_resolved": "4%"}, "mean coordination number": {"bar": "missed, with an error in a change of 13% (15% among films), against a bar of 10% and 69% for predicting no change", "least_change_taken_as_resolved": "17%"}}, "failed": {"refractive index": "an error in a change of 76%, against a bar of 3.5% and 18% for predicting no change"}}, "atoms_in_the_cell": {"B": 52, "C": 48}, "density_g_per_cm3": 2.981, "youngs_modulus_gpa": 546.687, "mean_coordination": 4.56, "mean_bond_length_angstrom": 1.624, "formation_energy_ev_per_atom": 0.463, "pressure_gpa": 26.768, "bulk_modulus_gpa": 347.313, "shear_modulus_gpa": 220.855, "failures": [], "structure_from_the_learned_potential": {"cubic_cell_side_angstrom": 8.592, "positions_angstrom": {"B": [[2.159, 0.793, 8.085], [5.598, 2.23, 7.244], [5.809, 2.04, 5.619], [1.554, 2.402, 3.96], [3.784, 6.416, 4.634], [0.747, 6.027, 2.171], [6.129, 2.456, 3.645], [1.968, 4.799, 6.184], [7.276, 1.093, 5.345], [7.372, 2.762, 1.782], [0.146, 3.966, 1.236], [6.769, 4.449, 4.092], [3.576, 4.742, 3.326], [6.951, 0.98, 1.236], [3.772, 3.337, 4.32], [8.484, 4.402, 6.292], [7.267, 5.282, 0.192], [6.81, 1.189, 8.108], [7.014, 0.048, 4.02], [6.496, 6.085, 4.021], [3.612, 2.299, 1.668], [1.527, 2.759, 7.985], [5.194, 3.974, 1.818], [1.729, 8.3, 0.807], [8.337, 6.997, 6.226], [6.965, 8.004, 5.677], [2.408, 2.788, 6.105], [0.91, 4.125, 3.848], [2.527, 3.471, 3.127], [2.675, 6.731, 1.255], [6.194, 0.687, 6.648], [4.478, 4.119, 7.04], [5.561, 5.239, 5.183], [8.304, 0.444, 0.137], [7.277, 5.19, 2.676], [2.932, 7.823, 8.416], [1.499, 7.681, 5.902], [3.716, 0.521, 7.472], [7.41, 3.643, 0.325], [0.949, 8.078, 4.321], [8.339, 1.405, 2.366], [0.576, 6.543, 7.813], [4.179, 6.256, 8.297], [8.443, 2.518, 4.607], [2.282, 4.903, 0.215], [6.552, 3.45, 6.31], [5.861, 7.032, 7.386], [8.409, 8.124, 2.856], [0.077, 2.275, 7.088], [7.775, 7.081, 4.464], [6.233, 2.384, 0.593], [3.148, 2.1, 7.593]], "C": [[4.384, 8.469, 0.142], [3.652, 0.806, 4.938], [0.638, 6.628, 4.97], [8.335, 7.046, 1.658], [0.321, 7.641, 0.415], [7.127, 6.242, 1.43], [4.756, 2.118, 4.426], [7.212, 2.786, 7.68], [8.047, 5.663, 7.117], [2.088, 6.694, 2.659], [5.507, 7.949, 6.235], [3.612, 0.856, 2.363], [5.046, 6.985, 3.689], [1.326, 1.728, 2.423], [0.08, 1.438, 5.791], [6.624, 5.715, 7.417], [4.211, 4.769, 4.803], [2.172, 2.815, 1.737], [3.11, 7.239, 5.926], [5.279, 7.326, 0.087], [5.057, 6.397, 2.42], [5.55, 8.414, 3.463], [5.779, 4.834, 6.639], [1.077, 3.488, 6.671], [4.358, 0.759, 3.682], [2.308, 1.469, 5.111], [6.378, 3.659, 2.725], [7.728, 3.821, 5.11], [1.446, 5.388, 4.734], [3.538, 5.491, 0.862], [1.945, 5.728, 7.516], [0.779, 1.319, 8.113], [3.075, 6.642, 7.295], [0.182, 4.708, 2.603], [7.381, 1.603, 3.757], [4.788, 2.894, 0.834], [4.058, 8.45, 6.041], [1.183, 0.565, 5.464], [5.88, 7.103, 1.414], [5.845, 8.565, 1.956], [4.376, 2.95, 7.992], [1.571, 3.627, 0.677], [4.367, 5.2, 2.055], [2.519, 5.85, 3.759], [2.107, 0.501, 2.227], [1.636, 8.02, 3.056], [4.524, 0.335, 1.431], [3.422, 4.084, 5.876]]}}, "structure_relaxed_by_dft": {"cubic_cell_side_angstrom": 8.592, "positions_angstrom": {"B": [[2.126, 0.737, 7.993], [5.575, 2.245, 7.253], [5.808, 2.031, 5.626], [1.546, 2.4, 3.972], [3.758, 6.391, 4.607], [0.716, 6.072, 2.24], [6.094, 2.384, 3.644], [1.97, 4.798, 6.172], [7.277, 1.095, 5.336], [7.385, 2.768, 1.775], [0.15, 4.002, 1.245], [6.771, 4.436, 4.061], [3.635, 4.733, 3.321], [6.992, 0.983, 1.252], [3.746, 3.322, 4.341], [8.47, 4.419, 6.288], [7.362, 5.33, 0.212], [6.806, 1.209, 8.1], [6.968, 0.004, 4.06], [6.469, 6.073, 3.996], [3.594, 2.297, 1.639], [1.597, 2.758, 7.952], [5.196, 3.953, 1.849], [1.731, 8.38, 0.816], [8.321, 6.981, 6.218], [6.963, 7.959, 5.677], [2.389, 2.81, 6.153], [0.864, 4.136, 3.867], [2.507, 3.513, 3.132], [2.708, 6.743, 1.23], [6.135, 0.712, 6.674], [4.474, 4.125, 7.048], [5.603, 5.219, 5.203], [8.314, 0.44, 0.168], [7.271, 5.236, 2.678], [2.909, 7.844, 8.392], [1.518, 7.665, 5.896], [3.717, 0.506, 7.453], [7.433, 3.653, 0.311], [1.003, 8.11, 4.311], [8.351, 1.44, 2.367], [0.58, 6.528, 7.843], [4.187, 6.269, 8.262], [8.431, 2.496, 4.593], [2.309, 4.878, 0.178], [6.556, 3.442, 6.286], [5.889, 7.021, 7.413], [8.394, 8.207, 2.88], [0.053, 2.286, 7.123], [7.772, 7.076, 4.41], [6.219, 2.357, 0.61], [3.15, 2.091, 7.57]], "C": [[4.384, 8.471, 0.133], [3.663, 0.808, 4.935], [0.638, 6.646, 4.949], [8.334, 7.095, 1.713], [0.34, 7.635, 0.441], [7.125, 6.267, 1.453], [4.731, 2.106, 4.442], [7.189, 2.794, 7.687], [8.059, 5.652, 7.124], [2.098, 6.688, 2.613], [5.524, 7.923, 6.244], [3.608, 0.889, 2.36], [4.98, 6.998, 3.658], [1.342, 1.753, 2.457], [0.075, 1.448, 5.824], [6.638, 5.679, 7.468], [4.259, 4.751, 4.797], [2.16, 2.855, 1.73], [3.121, 7.228, 5.896], [5.291, 7.324, 0.09], [5.052, 6.408, 2.407], [5.525, 8.413, 3.466], [5.776, 4.844, 6.66], [1.036, 3.471, 6.647], [4.337, 0.749, 3.675], [2.324, 1.493, 5.147], [6.361, 3.593, 2.745], [7.72, 3.821, 5.104], [1.431, 5.372, 4.729], [3.544, 5.494, 0.825], [1.942, 5.725, 7.506], [0.789, 1.286, 8.105], [3.092, 6.645, 7.279], [0.169, 4.724, 2.605], [7.354, 1.543, 3.772], [4.793, 2.868, 0.842], [4.065, 8.439, 6.025], [1.207, 0.578, 5.482], [5.879, 7.122, 1.417], [5.844, 8.571, 1.956], [4.367, 2.973, 8.016], [1.547, 3.651, 0.635], [4.382, 5.196, 2.024], [2.513, 5.806, 3.722], [2.12, 0.505, 2.208], [1.712, 8.025, 3.081], [4.532, 0.37, 1.415], [3.428, 4.077, 5.886]]}}, "run_times": ["melt and quenches on learned NEPs in LAMMPS, and an anneal on PET-MAD-S 1.6, 6 runs (100 atoms): 4,508 to 6,473 s each on 4 vCPUs (AMD EPYC).", "r²SCAN+rVV10 relaxation in VASP, 6 runs (100 atoms): 276 to 836 s each on 16 vCPUs (AMD EPYC, Intel Xeon).", "r²SCAN response to a field in VASP, 3 runs (100 atoms): 490 to 884 s each on 16 vCPUs (AMD EPYC, Intel Xeon).", "r²SCAN+rVV10 force constants in VASP, 3 runs (100 atoms): 371 to 973 s each on 16 vCPUs (AMD EPYC, Intel Xeon).", "r²SCAN+rVV10 elastic constants in VASP, 6 runs (100 atoms): 525 to 1,221 s each on 16 vCPUs (AMD EPYC, Intel Xeon).", "HSE06 levels in VASP, 4 runs (100 atoms): 29 to 61 s each on 16 vCPUs (AMD EPYC, Intel Xeon).", "r²SCAN optical spectrum in VASP, 4 runs (100 atoms): 181 to 189 s each on 16 vCPUs (AMD EPYC).", "r²SCAN response to a field in VASP, with no result: 1,075 s on 16 vCPUs (Intel Xeon)."]}